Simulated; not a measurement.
{"formula": "RuSe2", "space_group": "Pa-3", "property": "the band gap in LAK, TASK, mTASK or HLE17, semilocal stand-ins for a hybrid", "method": {"name": "a meta-GGA made for gaps, starting from the crystal as relaxed in r²SCAN", "program": "VASP 6.6.1", "settings": {"functional": "TASK"}, "run_in": "TASK", "in_general": "Each meta-GGA is self-consistent on the ground state's structure and magnetic order, without spin–orbit coupling. In our tests against measured gaps, mean errors for s–p semiconductors and wide-gap insulators were: TASK +0.1 and −0.5 eV, mTASK +0.4 and +0.5, LAK −0.2 and −2.4, HLE17 −0.3 and −1.7, and r²SCAN −0.6 and −2.5. All were low for oxides with empty d shells, and TASK averaged −0.7 in oxides and fluorides. VASP gives the levels, and our own scripts find the band edges. Any check in GPAW calls Libxc through a wrapper of our own for LAK and HLE17, and makes some of its PAW files afresh."}, "structure": {"cell": {"a": 5.971}, "sites": [["Ru", "4a", 0, 0, 0], ["Se", "8c", 0.3803, 0.3803, 0.3803]], "relaxed_in": "r²SCAN", "starting_structure": "a measured one from the Crystallography Open Database"}, "values": {"band_gap_in_TASK_in_eV": 0.59, "excess_of_the_least_direct_gap_over_the_band_gap_in_TASK_in_eV": 0.33}, "notes_on_the_results": {"notes": ["Band gap in TASK, by VASP, on the structure that r²SCAN gave: 0.59 eV, indirect, from a point near k = (0.41, 0, 0) to Γ. The least direct gap is 0.92 eV, at Γ. Here k is in the reciprocal axes of the conventional cell.", "Band gap in r²SCAN itself, by our DFT code in the ground state: 0.50 eV, indirect, from a point near k = (0.41, 0, 0) to Γ."]}, "run_times": {"this_calculation": ["VASP, TASK ground state and band-edge search (12 atoms, 5×5×5 k-mesh): 6.0 min on 16 vCPUs (AMD EPYC)."]}}